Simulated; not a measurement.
{"formula": "Ag2MnSnS4", "space_group": "Pmn2_1", "property": "effective masses", "method": {"name": "r²SCAN without spin–orbit coupling or phonons, as the bare bands' conductivity masses, averaged over each edge's carriers at 300 K", "program": "The DFT code and BoltzTraP2 26.3.1", "known_error": "We have no test on magnets, whose masses depend strongly on the functional."}, "notes": ["A carrier's mass is the harmonic mean over directions.", "The distance to the next band is the least at one k-point, among the states within 0.1 eV of the edge.", "The masses are averaged over magnetic domains.", "The moments are held in their order, which a real crystal may have lost at 300 K. Another order, even of nearly the same energy, can halve or double a heavy mass.", "The remaining notes are on the crystal's structure and ground state.", "r²SCAN can choose the wrong magnetic order, or give one to a crystal that really has none."], "caution": "Some of these results are doubtful; see the notes after them.", "values": {"electron_mass_mₑ": 0.27, "electron_masses_by_direction_mₑ": {"along c": 0.25, "along a": 0.26, "along b": 0.3}, "electron_density_of_states_mass_mₑ": 0.25, "effective_density_of_conduction_states_at_300_K_per_cm3": 3.2e+18, "distance_to_the_next_conduction_band_of_its_spin_eV": 0.71, "hole_mass_mₑ": 1.8, "hole_masses_by_direction_mₑ": {"along a": 1.0, "along b": 2.6, "along c": 3.7}, "hole_density_of_states_mass_mₑ": 2.3, "effective_density_of_valence_states_at_300_K_per_cm3": 8.6e+19, "distance_to_the_next_valence_band_of_its_spin_eV": 0.0}, "structure": {"cell": {"a": 7.896, "b": 7.143, "c": 6.694}, "sites": [["Ag", "4b", 0.253, 0.1725, 0], ["Mn", "2a", 0, 0.6576, 0.0176], ["Sn", "2a", 0, 0.3362, 0.5139], ["S", "2a", 0, 0.3465, 0.1531], ["S", "2a", 0, 0.6459, 0.6568], ["S", "4b", 0.2495, 0.8321, 0.1222]], "relaxed_in": "r²SCAN", "starting_structure": "a calculated one from the Materials Project"}, "ground_state": {"method": "r²SCAN", "program": "dft", "energy_above_hull_meV_per_atom": 5, "magnetic_order": "antiferromagnetic"}, "notes_on_the_results": {"notes": ["The gap of these bands, 1.02 eV, is well under HSE06's, 1.71, so a light band's mass is probably too light.", "The magnetic cell is twice as large as the crystal's primitive cell. That folds the bands, so the next band can be the same one, brought from another wavevector.", "The remaining notes are on the crystal's structure and ground state.", "The crystal lies 5 meV per atom above another structure of this formula, one built by analogy with a form of Ag₂ZnSnS₄, in space group I-4.", "Without a U, the gap in r²SCAN of a compound with moments on an open d shell can be several times too narrow."]}, "run_times": {"this_property": ["r²SCAN single point with band energies, 9 runs (32 atoms, 54 k-points, spin-polarised): from 68 s (bands at 25 k-points) to 7.8 min (bands at 160 k-points) on 16 vCPUs (AMD EPYC), summing to 43 min.", "BoltzTraP2, band interpolation and Boltzmann transport (32 atoms, 14 bands, 526 irreducible k-points): 11 s on 4 vCPUs (AMD EPYC).", "Together these used 11 vCPU-hours."]}}